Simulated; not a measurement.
{"formula": "K3Li2GaF9", "space_group": "P-3m1", "property": "magnetic ground state among collinear orders", "method": {"name": "r²SCAN", "program": "dft", "known_error": "On oxides and halides that come out as metals without a U in our tests, it told rightly whether a magnet has a net moment or is an antiferromagnet in 25 of 44, and gave moments to 32 of 38 that have no magnetic order. Its competing phases and elements may have used any of our builds. Put on one zero, their energies agreed within 0.13 meV per atom in nine of ten, but about one magnetic run in fifty ended in another state."}, "notes": ["The moments are spins alone, and a site's is that within a sphere whose radius is about 0.4 of its atom's shortest bond.", "A label such as F1 counts that element's sites, in the structure's order.", "r²SCAN can give a metal moments that are too large, or that the real one lacks, and can choose the wrong order."], "caution": "Some of these results are doubtful; see the notes after them.", "values": {"magnetic_order": "ferromagnetic", "kind_of_order_is_decided_in_this_method": false, "net_moment_μB_per_formula_unit": 1.0, "magnetisation_T": 0.063, "site_moments_μB": {"F1": 0.33}, "spin_polarisation_at_fermi_level_percent": -100, "whole_band_gap_of_the_insulating_spin_eV": 8.05, "list_of_orders": [{"order": "parallel spins", "energy_meV_per_magnetic_atom": 0}, {"order": "spins opposed in none of the F1–F1 pairs at 2.77 Å and all at 7.03 Å", "energy_meV_per_magnetic_atom": 0.0}, {"order": "spins opposed in 1/3 of the F1–F1 pairs at 2.77 Å and none at 7.03 Å", "energy_meV_per_magnetic_atom": 30}, {"order": "spins opposed in 2/3 of the F1–F1 pairs at 2.77 Å and all at 7.03 Å", "energy_meV_per_magnetic_atom": 54}]}, "structure": {"cell": {"a": 5.533, "c": 7.03}, "sites": [["K", "1a", 0, 0, 0], ["K", "2d", "1/3", "2/3", 0.3252], ["Li", "2d", "1/3", "2/3", 0.8138], ["Ga", "1b", 0, 0, 0.5], ["F", "3e", 0.5, 0, 0], ["F", "6i", 0.1609, 0.8391, 0.6562]], "relaxed_in": "r²SCAN", "starting_structure": "a calculated one from the Alexandria database"}, "ground_state": {"method": "r²SCAN", "program": "dft", "energy_above_hull_meV_per_atom": 30}, "notes_on_the_results": {"notes": ["By their coarse meshes of k-points, the list's energies can be several meV off.", "The polarisation is averaged over about 0.1 eV, and is negative since it favours the minority spin.", "The magnetic order is undecided, since the lowest states are too close to rank with confidence. One of them has opposed spins and no net moment, and the values are for another.", "This is the lowest state found from seven collinear starts. The list's distances and energies, per magnetic atom, are from rougher runs with fewer k-points, on the structure relaxed from parallel spins. With the full k-points, and relaxed only where that promised a gain, the best other state lies within 0.1 meV per magnetic atom of it. The list leaves out the state without moments, which lies at +84. The atoms that count as magnetic here are 1/3 of the F.", "The ground state's Fermi level lies about 0.2 eV below a gap of about 7.5 eV, with 1 hole between them for every 15 atoms. It is a half-metal, with its gap in the majority spin. The crystal's carriers and moments are those of holes in its anions' p bands. A functional without exact exchange spreads such holes too far, and so can a hybrid on the same symmetric structure. A real crystal would probably trap them, on single anions or in bonds between two, and not be a magnetic metal."]}}